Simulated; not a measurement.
{"formula": "MnSc2S4", "space_group": "C2/m", "property": "refractive index and optical absorption", "method": {"name": "r²SCAN by independent particles, moved to HSE06's gap, without excitons, local fields, phonons or spin–orbit coupling", "program": "dft", "known_error": "We have no test on magnets, and in our tests on 54 other crystals with direct gaps over 1.2 eV, it missed the refractive index measured below the gap by 3% on average."}, "notes": ["In a magnet one shift for all transitions is crude, and those within an ion's own shell, which colour many such crystals, are missing.", "The onsets share the error of HSE06's gap. In our tests on eight chalcogenides of divalent manganese, HSE06 missed the measured gap by 0.3 eV on average, and was about 1 eV too narrow in the one oxide.", "The remaining notes are on the crystal's structure and ground state.", "A non-collinear magnetic order, of which none was calculated, may be lower.", "r²SCAN can choose the wrong magnetic order, or give one to a crystal that really has none."], "caution": "The crystal's structure or ground state is in some doubt; see the notes after the results.", "structure": {"cell": {"a": 13.565, "b": 3.679, "c": 6.418, "beta": 117.73}, "sites": [["Mn", "2a", 0, 0, 0], ["Sc", "4i", 0.2681, 0, 0.2779], ["S", "4i", 0.1241, 0, 0.4402], ["S", "4i", 0.3662, 0, 0.0175]], "relaxed_in": "r²SCAN", "starting_structure": "a calculated one from the Alexandria database"}, "values": {"refractive_index_at_long_wavelengths": 2.64, "electronic_permittivity": 6.96, "refractive_index_at_589_nm": 2.93, "refractive_index_at_589_nm_by_polarisation": {"at 25° from a": 2.86, "along b": 2.9, "at 53° from c": 3.03}, "birefringence_at_long_wavelengths": 0.078, "birefringence_at_589_nm": 0.169, "abbe_number": null, "onset_of_direct_absorption_at_1_per_μm_eV": 2.32, "onset_above_band_gap_eV": 0.18, "onset_of_direct_absorption_at_10_per_μm_eV": 2.88, "direct_absorption_at_589_nm_per_μm": 0, "efficiency_of_an_ideal_solar_cell_0.5_μm_thick_by_direct_absorption_percent": 15.6}, "ground_state": {"method": "r²SCAN", "program": "dft", "energy_above_hull_meV_per_atom": 35, "magnetic_order": "antiferromagnetic"}, "notes_on_the_results": {"notes": ["Every transition is moved up by 0.83 eV, which makes the least direct gap 2.15 eV, as in HSE06. That is also its band gap.", "The transition across r²SCAN's least direct gap is weak: its Kane energy 2|p|²/m is 0.03 eV, as a mean over polarisations. That is summed over the 2 transitions within about 0.03 eV of the lowest. The first transition at that point whose mean Kane energy is 1 eV or more lies 0.86 eV higher.", "Some polarisation reaches 1 per μm at 2.25 eV, and at 2.66 eV all of them do, a spread of 0.41 eV. The first polarisation lies at 56° from c and the last along b, 90° apart.", "Up to 9 eV, the mean ε₂, smoothed by 0.1 eV, has peaks of 8.1 at 4.4 eV and 8.4 at 6.4 eV.", "The mean index rises by 0.2890 from 656 to 486 nm, for an Abbe number of 6.7, which doesn't count, since the crystal absorbs at or near those wavelengths.", "Sunlight (AM1.5G) offers 11.6 mA/cm² above the band gap of 2.15 eV, of which a film 500 nm thick on a mirror, with no reflection at its front, absorbs 9.2. With only the radiative loss of a perfect absorber with that gap, a film's efficiency would be 15.6%.", "The remaining notes are on the crystal's structure and ground state.", "The crystal lies 35 meV per atom above another structure of this formula, a measured one (COD 1532031) in space group Fd-3m.", "Without a U, the gap in r²SCAN of a compound with moments on an open d shell can be several times too narrow."]}, "run_times": {"this_property": ["HSE06 single point with band energies (14 atoms, 30 k-points, bands at 8 k-points, spin-polarised): 30 s on 16 vCPUs (AMD EPYC).", "r²SCAN single point with independent-particle optics (14 atoms, 144 k-points, 146 bands, k·p interpolation between the k-points, spin-polarised): 47 s on 16 vCPUs (AMD EPYC).", "r²SCAN single point with independent-particle optics (14 atoms, 144 k-points, 1 k-point for the optics, 50 empty bands, spin-polarised): 28 s on 16 vCPUs (AMD EPYC).", "Together these used 28 vCPU-minutes."]}}